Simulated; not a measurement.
{"material": "amorphous Si₅₁B₄₉ oxide", "nominal_atomic_percent": {"B": 17.79, "O": 63.7, "Si": 18.51}, "how_its_cells_were_made": "The learned potential PET-MAD-S 1.6 cooled 6 melts of about 101 atoms (starting temperature 4200 to 4500 K) at 110 to 120 K/ps, with its pressure corrected to DFT's, to 45% of their starting temperature, and then to 300 K in a few ps. VASP, in r²SCAN+rVV10 without spin, then relaxed each glass's atoms and volume at 0 K. Springs kept the hot anions from pairing. So fast a quench leaves more disorder than a real glass has, and the composition may really crystallise or unmix.", "caution": "Some of these results are doubtful; see the notes after them.", "cell": "Number 5 of 6. One cell's values scatter about the glass's.", "atoms_in_the_cell": {"B": 18, "O": 65, "Si": 19}, "structure": {"method": "A learned potential's quench, last relaxed in r²SCAN+rVV10 by our DFT code.", "cubic_cell_side_angstrom": 11.342, "positions_angstrom": {"B": [[10.39, 9.12, 6.85], [11.1, 7.77, 1.39], [8.26, 10.76, 10.32], [10.0, 8.73, 3.31], [0.75, 9.35, 8.47], [6.77, 8.88, 11.02], [2.25, 4.87, 1.96], [4.81, 8.25, 9.69], [10.22, 4.12, 9.8], [10.69, 11.17, 7.95], [6.39, 9.78, 4.69], [8.51, 8.82, 5.29], [1.68, 1.21, 5.98], [4.07, 0.94, 6.12], [2.78, 9.7, 9.8], [1.42, 5.44, 4.29], [6.79, 3.49, 0.99], [5.56, 4.19, 4.89]], "O": [[8.89, 5.57, 3.54], [4.32, 7.9, 2.47], [9.81, 5.43, 6.02], [3.41, 4.42, 1.38], [7.66, 2.55, 0.55], [1.09, 10.72, 2.13], [2.88, 0.81, 5.45], [4.2, 10.54, 2.36], [0.05, 8.54, 7.6], [7.22, 9.14, 5.59], [0.21, 10.57, 8.82], [11.31, 4.86, 10.15], [2.35, 10.85, 10.35], [4.12, 1.24, 7.46], [8.88, 0.49, 10.96], [1.01, 8.15, 1.8], [4.05, 9.31, 10.1], [6.83, 10.88, 3.99], [10.31, 10.5, 6.81], [9.58, 1.23, 4.63], [6.17, 8.37, 9.89], [7.09, 4.16, 2.14], [2.5, 9.17, 3.8], [8.01, 10.8, 8.97], [7.84, 2.06, 9.19], [6.67, 6.7, 2.66], [4.6, 3.48, 5.18], [0.71, 1.65, 5.17], [3.81, 4.82, 10.09], [2.67, 1.37, 2.69], [9.98, 8.19, 2.05], [1.84, 5.25, 5.57], [9.83, 3.08, 10.6], [7.85, 0.83, 6.72], [10.03, 0.98, 8.26], [6.57, 4.96, 4.59], [7.21, 2.15, 4.58], [9.54, 4.44, 8.64], [10.57, 3.63, 4.21], [8.82, 8.77, 3.96], [5.2, 0.69, 5.45], [0.26, 3.99, 7.22], [11.16, 9.22, 3.88], [5.66, 3.71, 0.26], [5.35, 1.49, 2.83], [9.43, 8.4, 6.23], [1.52, 1.24, 7.35], [4.0, 1.04, 0.49], [7.86, 9.69, 11.05], [2.29, 5.09, 3.31], [5.11, 9.29, 4.53], [1.11, 5.04, 1.23], [5.07, 6.26, 0.56], [6.3, 8.55, 0.91], [9.07, 3.06, 6.46], [2.79, 1.99, 9.64], [4.23, 7.16, 9.11], [2.79, 3.48, 7.41], [2.18, 5.81, 8.09], [1.98, 6.56, 10.57], [0.17, 5.99, 4.02], [10.94, 6.94, 0.32], [1.96, 8.96, 8.97], [11.33, 1.71, 2.65], [1.37, 1.4, 0.44]], "Si": [[8.39, 0.86, 8.23], [8.44, 1.84, 5.6], [10.89, 2.05, 4.16], [10.0, 4.23, 7.11], [6.12, 1.0, 4.18], [0.68, 5.83, 11.22], [4.07, 0.79, 2.1], [1.25, 0.98, 2.0], [2.81, 2.0, 8.04], [8.56, 2.07, 10.66], [10.17, 5.18, 4.45], [4.47, 4.79, 0.22], [5.58, 7.33, 1.65], [1.74, 4.65, 7.06], [2.66, 0.99, 10.89], [7.34, 5.34, 3.19], [3.04, 6.11, 9.42], [4.05, 9.25, 3.31], [1.15, 9.33, 2.93]]}}, "density": {"method": "The volume that VASP's r²SCAN+rVV10 gave after the learned potential's quench.", "known_error": "It was 4% from the measured density (root mean square) in 45 oxide glasses and dense films.", "g_per_cm3": 2.01}, "thermal_conductivity": {"method": "Calculated by the harmonic theory of Allen and Feldman, in r²SCAN+rVV10 without spin, by our plane-wave PAW DFT code. That relaxed the cell's atoms again at its volume, to 0.003 eV/Å, and found its force constants by perturbation theory, at 500 eV and Γ. They were interpolated to 4×4×4 wavevectors, with the long-ranged forces of the Born charges. A mode's diffusivity sums its couplings to the others by the heat flux, and we gave that sum's delta function a Gaussian's standard deviation of 1.7 meV, which is four spacings of the lower half of the modes. The modes have Bose–Einstein statistics, and the structure is frozen at every temperature. Anharmonicity, the long free paths of sound waves, any electrons' heat and a film's interfaces are left out.", "known_error": "It usually reads low, and it failed its check on films. For about 55 bulk oxide glasses at room temperature, it gave a median 0.8 of the measured value, and 0.65 to 1.1 for eight in ten. About a quarter of those were measured as diffusivities, which we multiplied by our own heat capacities. For 19 oxide and nitride films the median was 0.8 too, but that range was 0.5 to 1.6, and it predicted the changes between one laboratory's films no better than assuming none. In–Zn and In–Ga–Zn oxides read 0.45 to 0.75, and no oxide of Hf or Zr could be checked. Other temperatures are nearly unchecked, and the cold values can be much lower still, as Si₃N₄'s was at 100 K.", "at_300_k_w_per_m_k": 0.683, "along_x_y_and_z_at_300_k_w_per_m_k": [0.751, 0.498, 0.799], "by_temperature_w_per_m_k": {"100 K": 0.344, "150 K": 0.467, "200 K": 0.557, "250 K": 0.627, "300 K": 0.683, "400 K": 0.765, "500 K": 0.822, "600 K": 0.862}}, "dielectric_response": {"method": "Perturbation theory in r²SCAN+rVV10 by our DFT code, on a shifted 2×2×2 mesh, with the ions' part from the harmonic modes at Γ. One soft mode can dominate that part in a cell.", "known_error": "These weren't themselves checked against measurements. In 356 oxide cells both constants were a median 2% above those of a method in VASP, whose static constant erred by about 25% against measured oxides. That one was 1.6 to 1.8 times too high for five of nine films with much La or Zr, and only 0.4 to 0.6 of the four highest measured constants, those of Nb₂O₅, SrTa₂O₆, LaLuO₃ and a bismuth borate.", "electronic_dielectric_constant": 2.1, "static_dielectric_constant": 3.47, "mean_born_charges_e": {"B": 2.15, "O": -1.53, "Si": 3.19}}, "notes_on_the_results": {"caution": ["In this cell, as last relaxed in r²SCAN+rVV10 by our DFT code, boron has only two neighbours within 2 Å at 1 of 18 sites. The learned potential's fast quench often leaves such atoms, which a real glass needn't have. In r²SCAN+rVV10, cells with them typically have a harmonic mode at 1,800 to 2,100 cm⁻¹, which cells without them lack."]}, "run_times": ["r²SCAN+rVV10 relaxation, perturbation theory with a field and Allen–Feldman sums in our DFT code (102 atoms): 466 s on 16 vCPUs (AMD EPYC)."]}